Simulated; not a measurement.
{"defect": "a dangling bond on Si, backed by one Ge, one O and one Si", "passivant": "CH₃", "place": "0.6 Å into the Si₀.₇₅Ge₀.₂₅ from interface 1, the upper (001) face of Si₀.₇₅Ge₀.₂₅ under SiO₂", "stack": "HfO₂/SiO₂ on Si₀.₇₅Ge₀.₂₅(001)", "series": ["one dangling bond's passivants (at H102, a dangling bond on Si, backed by one Ge, one O and one Si) in a stack of HfO₂/SiO₂ on Si₀.₇₅Ge₀.₂₅(001), by the passivant", "CH₃ on the dangling bonds in a stack of HfO₂/SiO₂ on Si₀.₇₅Ge₀.₂₅(001)", "CH₃, at the dangling bond that H102 leaves in a stack of HfO₂/SiO₂ on Si(001), and in stacks of the same bonding, by the channel's share of Ge"], "model": "The clean cell has 289 atoms and is 10.9 × 10.9 Å in the plane. It repeats 16 Å of Si₀.₇₅Ge₀.₂₅, 6 Å of amorphous SiO₂, 10 Å of amorphous HfO₂ and 6 Å of amorphous SiO₂, with no vacuum. The cell is a periodic stack of 16 Å of Si₀.₇₅Ge₀.₂₅(001), at Si's r²SCAN lattice in the plane, and 10 Å of amorphous HfO₂, of about 9.5 g/cm³, with 6 Å of amorphous SiO₂ between them on each side. The alloy is ordered, and its outermost plane on each face is all Si. The channel's two faces have 24 Si–O and 4 Si–H bonds, and 2 Si–Si between their own atoms. The film has just enough oxygen to close every shell. The learned potentials NEP89 and PET-MAD melted the film and cooled it over about 160 ps, with restraints that kept the faces' chosen bonds, the layers and a small dipole, and kept it from crystallising. It was chosen from several such quenches for a clean gap and a weak field in the channel, in r²SCAN, as HfO₂/SiO₂ on Si(001), whose elements were then changed. r²SCAN made and undid 12 defects in it, to let it settle, and relaxed its atoms and its period. A real interface has many local structures, and this is only one model.", "method": "Plane-wave PAW DFT in our DFT code, with waves that fade out about a cutoff of 510 eV and end at 561, the one k-point (¼, ¼, ¼) and 0.01 eV of Gaussian smearing. The meta-GGA r²SCAN and the screened hybrid HSE06 each relaxed all the atoms, at a fixed lattice. The learned potential PET-MAD, which knows no charge, relaxed 12 starts of the bare defect and 70 with the passivant, and proposed their forms. Rough neutral single points, and then the relaxed states' orbitals, suggested which charges could be stable with the Fermi level between about -1.6 and 2.5 eV on HSE06's scale below. No charge past ±4 was tried, nor past ±2 in a cell that differs from the clean one only by an O atom or an added H. r²SCAN relaxed the likeliest forms, and any that were built by rule, with the charge +1, 0 or −1 when bare and 0 with the passivant. In each charge that the passivated one held, it also relaxed any new form among the lowest two that another learned potential found from those forms and 32 or more distortions. For the passivated defect that search had two rounds, whose starts and forms are counted together, repeats included. The second had more and other distortions, and handed up to twice as many forms to r²SCAN. HSE06 relaxed the lowest of them, and further starts. Each charge's lowest state was then solved again with a free spin and a search for lower electronic states. A charge counts only if it stays at the defect, and its periodic images are removed by this study's own solution of Komsa and Pasquarello's model for layered dielectrics. The single points are only of the charges that HSE06 holds. So small a cell can't show a shallow level. A layer's band edges are calculated apart, in the same functional on a k-mesh, and lined up by the potential at its inner atoms. They are the bulk material's, and lack a thin layer's confinement, though a monolayer's are those of the lone sheet. A crystal's have r²SCAN's shift from spin–orbit coupling, which nothing else has, and a glass's lie in the tails of its bands. No energy has vibrations or temperature.", "known_errors": "Against 10 measured activation energies of H₂'s reaction with dangling bonds and of the H's loss, with zero-point terms, HSE06 was 0.35 eV off on average (16% of their size). That missed our marks, but beat predicting no change between like cases. The others' mean misses were: HISS 0.36 eV (17%), r²SCAN 0.39 eV (18%). At the Si and Ge of a channel, its barriers counted from H₂ in the gas were on average 0.33 eV too low (21%), and its energies to free an H atom 0.48 eV too high (18%). Some of the measured barriers count from H₂ dissolved in the oxide, which could move that first error by 0.1 eV (6%) either way. Those are all in Si, SiGe, SiC or SiO₂, and no other material's, passivant's or step's energy was checked. r²SCAN's anharmonic X–H stretches were on average 2.6% from 12 measured ones, some of them on free surfaces. That failed our check, as it did no better between like cases than predicting no change. Against 10 measured levels of dangling bonds at Si and SiC under SiO₂, HSE06 was 0.58 eV off on average (28% of the gap). That failed our check, as it did no better between like cases than predicting no change. On Si its +1/0 levels were on average 0.31 eV too low (28%), and its 0/−1 levels 0.13 eV too high (12%). On SiC those of a C adatom over a second-layer C, which may not be the measured centre, were 2.01 eV too high (62%). Against 46 measured levels of main-group defects in bulk crystals, placed in the middle of such stacks' channels, HSE06 gave a value for 43, and was 0.13 eV off on average (7% of the gap). That missed our marks, but beat predicting no change between like cases. Against 24 measured levels of transition metals placed likewise, HSE06 was 0.18 eV off on average (13% of the gap). That passed our check. Against 9 measured levels in insulators, which are less surely assigned, HSE06 gave a value for 7, and was 0.54 eV off on average (8% of the insulator's calculated gap), mostly too low. That missed our marks, but beat predicting no change between like cases. Against 36 measured valence offsets at insulators, HSE06 was 0.73 eV off on average (36% of their size), mostly too low. That missed our marks, but beat predicting no change between like cases. HSE06's isotropic hyperfine couplings were a median of 22% from 9 measured ones. That missed our marks, but beat predicting no change between like cases. This stack's HSE06 barrier for holes from amorphous HfO₂ into amorphous SiO₂, as a mean over its interfaces, is 0.54 eV (53%) under the median of 2 laboratories' measurements. A 4×4 k-mesh moved r²SCAN's formation energies of seven defects by up to 0.03 eV (about 1%) in a stack on Si that is 12 Å wide, and a Si vacancy's by 0.18 eV (about 5%) in one of 11 Å. The search for forms had one round unless the method says two, and it can miss a lower one, above all in a glass. After one round, a harder search put some charge over 0.1 eV lower in r²SCAN in 18 of 70 random defects, by 0.55 eV on average (19% of those formation energies) and up to 1.3. After two, a third round did so in 8 of 50 others, by 0.47 eV on average (23% of those formation energies) and up to 1.0. A state with fewer than two unpaired electrons had our DFT code's light search for lower electronic states, and its standard one lowered none of 180 such states. In 139 defects, VASP's r²SCAN levels on the same structures differed by 0.02 eV on average (0.8% of the first layer's HSE06 gap). In 73 cases drawn at random, a wider search from another seed found a passivated form over 0.1 eV lower in r²SCAN for 21, by up to 3.44 eV (74% of its binding energy). In 69 cases, VASP's r²SCAN binding energy on the same structures differed by 0.03 eV on average (0.5%).", "notes": ["The stack was built round an H atom at this site, so a larger passivant may have less room than one that was there as the insulator grew.", "In each charge the search preferred forms in which the passivant stays as a cap on that atom. One with other bonds can be lower.", "Bare: At a level outside the gap of Si₀.₇₅Ge₀.₂₅, one of the two charges would in time give its carrier to those bands. It stays at the defect here, since this thin cell's gap is wider or its own atoms hold it.", "With the passivant: No other charge was run, as no form had an orbital at the defect that could take one in that range. This cell can't show a shallow level.", "With the passivant: The defect may have further levels in its own layer's wider gap, since a charge whose orbital lies in the bands of Si₀.₇₅Ge₀.₂₅ can't be kept on it here."], "conventions": "Edges, levels and orbitals count from each functional's own valence edge of Si₀.₇₅Ge₀.₂₅, where that layer comes nearest to the bare defect. A built-in field makes that edge vary with depth, which moves any energy that changes the charge. A binding energy is what it takes to remove the passivant, and a reaction energy is negative where passivation gives energy off. A solid element has its r²SCAN structure, a dense k-mesh, and no spin unless it's Cr, Mn, Fe, Co or Ni. An energy at an edge or at mid-gap has the Fermi level there in Si₀.₇₅Ge₀.₂₅, and each defect in its lowest held charge. Atoms keep their numbers in the clean stack, added ones follow those, and z runs across the layers. Each near atom is at its periodic image nearest the defect, so a bond may cross the cell's edge. An IAO charge is an atom's charge in our DFT code's intrinsic atomic orbitals.", "band_edges_eV": {"HSE06": {"Si₀.₇₅Ge₀.₂₅": {"valence": 0.0, "conduction": 0.91}, "amorphous SiO₂": {"valence": -4.22, "conduction": 3.25}, "amorphous HfO₂": {"valence": -3.46, "conduction": 2.1}}, "HISS": {"Si₀.₇₅Ge₀.₂₅": {"valence": 0.0, "conduction": 1.17}, "amorphous SiO₂": {"valence": -4.73, "conduction": 3.81}, "amorphous HfO₂": {"valence": -3.91, "conduction": 2.45}}, "TASK": {"Si₀.₇₅Ge₀.₂₅": {"valence": 0.0, "conduction": 0.84}, "amorphous SiO₂": {"valence": -3.99, "conduction": 4.51}, "amorphous HfO₂": {"valence": -3.19, "conduction": 2.13}}, "r²SCAN": {"Si₀.₇₅Ge₀.₂₅": {"valence": 0.0, "conduction": 0.57}, "amorphous SiO₂": {"valence": -3.6, "conduction": 2.76}, "amorphous HfO₂": {"valence": -2.92, "conduction": 1.52}}, "G₀W₀ from HSE06, in the bulk crystal, on HSE06's scale, with no like correction to the defect's levels": {"known_error": "G₀W₀'s edges aren't shown to be better than the hybrids'. It has no vertex terms or vibrations, its gap of Si is 1.41 eV, or 26% over the 1.12 measured at room temperature, and a start from r²SCAN made seven crystals' gaps 6 to 15% narrower.", "Si₀.₇₅Ge₀.₂₅": {"valence": -0.55, "conduction": 0.63}}}, "binding_energy_eV": {"against a free CH₃ radical": {"with both in charge 0": {"HSE06": 2.69, "HISS": 2.76, "r²SCAN": 2.72}, "at the valence edge": {"HSE06": 2.42, "HISS": 2.42, "r²SCAN": 2.72}, "at mid-gap": {"HSE06": 2.69, "HISS": 2.76, "r²SCAN": 2.72}, "at the conduction edge": {"HSE06": 2.69, "HISS": 2.76, "r²SCAN": 2.72}}}, "reaction_energy_at_mid-gap_eV": {"exchanging atoms with graphite and H₂ molecules": {"HSE06": -1.58, "HISS": -1.77, "r²SCAN": -1.62}, "from CH₄, giving off 1/2 H₂": {"HSE06": -0.21, "HISS": -0.31, "r²SCAN": -0.38}}, "effect on the gap of Si₀.₇₅Ge₀.₂₅": {"bare, it has a deep level in the gap; with the passivant, it is neutral across the gap": ["HSE06", "HISS"], "bare, it is neutral across the gap; with the passivant, it is neutral across the gap": ["r²SCAN"]}, "lowest_held_charges_as_the_Fermi_level_rises_through_that_gap": {"bare": {"HSE06": ["+1", "0"], "HISS": ["+1", "0"], "TASK": ["+1", "0"], "r²SCAN": ["0"]}, "passivated": {"HSE06": ["0"], "HISS": ["0"], "r²SCAN": ["0"]}}, "charge_transition_levels_eV": {"bare": {"+1/0": {"HSE06": 0.27, "HISS": 0.34, "TASK": 0.04, "r²SCAN": 0.0}, "0/−1": {"HSE06": 1.13, "HISS": 1.44, "TASK": 1.08, "r²SCAN": 0.88}}, "passivated": "No deep level was found."}, "agreement_of_the_functionals": {"spread_of_the_binding_energy_at_mid-gap": "0.07 eV, or 3% of HSE06's binding energy", "all_give_the_reaction_with_the_elements_one_sign": true, "all_give_one_effect_on_the_gap": false}, "bare_at_mid-gap_in_HSE06": [{"charge": "0", "net_spin_moment_mu_B": 1, "atoms": [{"atom": "Si91", "bonds_angstrom": {"O97": 1.659, "Si88": 2.324, "Ge81": 2.35}, "bond_angles_degrees": [107.1, 107.1, 111.8], "iao_charge": 0.54, "iao_charge_in_the_clean_stack": 0.69}], "largest_move_of_a_host_atom_angstrom": {"within 5 Å": 0.07, "beyond": 0.04}, "hirshfeld_spins": {"Si91": 0.55}, "hyperfine_couplings_MHz": [{"atom": "Si91", "isotope": "Si-29", "isotropic": -497.6, "principal_values": [-629.7, -433.1, -430.0]}, {"atom": "Si88", "isotope": "Si-29", "isotropic": -38.7, "principal_values": [-53.3, -32.5, -30.4]}, {"atom": "O97", "isotope": "O-17", "isotropic": -26.3, "principal_values": [-39.0, -20.3, -19.7]}, {"atom": "Ge81", "isotope": "Ge-73", "isotropic": -16.2, "principal_values": [-21.7, -13.9, -13.0]}], "localised_orbitals": [{"eV": -0.12, "spin": "up", "filling": 1.0, "share_on_the_near_atoms": 0.64, "largest_shares": {"Si91": 0.31, "Si88": 0.07, "Ge81": 0.06}}], "included_correction_for_periodic_images_eV": 0.0}], "passivated_in_HSE06": [{"charge": "0", "net_spin_moment_mu_B": 0, "atoms": [{"atom": "C290", "bonds_angstrom": {"H291": 1.077, "H293": 1.086, "H292": 1.095, "Si91": 1.86}, "bond_angles_degrees": [99.0, 106.3, 107.8, 109.3, 112.4, 120.6], "iao_charge": -0.77}, {"atom": "H291", "bonds_angstrom": {"C290": 1.077}, "iao_charge": 0.19}, {"atom": "H292", "bonds_angstrom": {"C290": 1.095}, "iao_charge": 0.16}, {"atom": "H293", "bonds_angstrom": {"C290": 1.086}, "iao_charge": 0.18}, {"atom": "Si91", "bonds_angstrom": {"O97": 1.666, "C290": 1.86, "Si88": 2.323, "Ge81": 2.334}, "bond_angles_degrees": [96.6, 107.3, 107.3, 108.2, 114.0, 123.4], "iao_charge": 0.87, "iao_charge_in_the_clean_stack": 0.69}], "new_bonds_angstrom": {"Si91–C290": 1.86, "C290–H291": 1.08, "C290–H292": 1.1, "C290–H293": 1.09}, "largest_move_of_a_host_atom_angstrom": {"within 5 Å": 0.14, "beyond": 0.06}, "included_correction_for_periodic_images_eV": 0.0, "near_atoms_angstrom": {"C290": [0.08, 0.04, 0.13], "H292": [0.36, 0.83, -0.58], "H293": [0.96, -0.57, 0.28], "H291": [-0.19, 0.52, 1.06], "Si91": [-1.21, -0.83, -0.89], "O97": [-2.3, -1.92, -0.26], "O272": [-0.23, -2.05, 2.19], "O129": [-2.13, -0.09, 2.12], "Ge81": [0.27, -1.99, -2.26], "O103": [1.25, 2.77, 0.79], "Si88": [-2.44, 0.81, -2.0], "O101": [1.75, -2.74, 0.51], "O205": [-0.95, 2.26, 2.29], "Si92": [2.01, 2.81, -0.7], "Si217": [-1.68, -1.52, 2.76], "Si119": [1.29, -2.65, 2.06], "Si84": [2.96, 0.91, -1.87], "Si175": [-2.38, 1.5, 2.3], "Si275": [0.0, 3.4, 1.62], "Si76": [1.71, -0.48, -3.37], "Si90": [1.35, -3.52, -0.85], "O106": [3.84, -0.62, 0.8], "O236": [2.53, -1.79, 2.71], "Si83": [0.37, 3.57, -2.19], "Si94": [-3.43, -3.03, -0.74]}}], "hydrogen's_vibrations_in_r²SCAN": {"charge": "0", "stretches_with_only_that_bond's_atoms_moving_per_cm": [{"bond": "C290–H293", "length_angstrom": 1.087, "with_H": {"harmonic": 3121, "anharmonic_fundamental": 3005}, "with_D": {"harmonic": 2292, "anharmonic_fundamental": 2228}}]}, "higher_forms_with_the_passivant": {"charge 0": {"r²SCAN": [{"eV_higher": 0.05, "net_spin_moment_mu_B": 0, "new_bonds_angstrom": {"Si91–C290": 1.85, "C290–H291": 1.08, "C290–H292": 1.08, "C290–H293": 1.09}}]}}, "run_times": ["r²SCAN relaxation in our DFT code, 16 runs (288 to 292 atoms): 182 to 1,205 s each on 16 vCPUs (AMD EPYC, AMD EPYC 9755, Intel Xeon).", "search of the defect's forms with the learned potential PET-MAD, 3 runs (288 to 292 atoms): 265 to 969 s each on 16 vCPUs (AMD EPYC).", "r²SCAN single point with a search for lower states in our DFT code, 5 runs (288 to 292 atoms): 191 to 428 s each on 32 vCPUs (AMD EPYC).", "r²SCAN rough single points on the proposed forms in our DFT code, 9 runs (288 to 292 atoms): 79 to 360 s each on 16 vCPUs (AMD EPYC, Intel Xeon).", "r²SCAN relaxation in our DFT code, 2 runs (288 atoms): 171 to 245 s each on 32 vCPUs (AMD EPYC).", "HSE06 relaxation in our DFT code (289 atoms): 642 s on 32 vCPUs (AMD EPYC).", "HSE06 single point with a search for lower states in our DFT code, 4 runs (288 to 289 atoms): 72 to 87 s each on one H200.", "HSE06 relaxation in our DFT code, 3 runs (288 atoms): 29 to 52 s each on one H200.", "HISS single point with a search for lower states in our DFT code, 3 runs (288 atoms): 103 to 119 s each on one H200.", "HISS single point with a search for lower states in our DFT code, 2 runs (289 to 292 atoms): 103 to 105 s each on one H100.", "TASK single point with a search for lower states in our DFT code, 4 runs (288 to 289 atoms): 222 to 426 s each on 32 vCPUs (AMD EPYC).", "relaxations with a learned potential, and not DFT, 2 runs (292 atoms): 8 to 16 s each on one shared H100.", "HSE06 relaxation in our DFT code (292 atoms): 27 s on one H100.", "HSE06 single point with a search for lower states in our DFT code (292 atoms): 85 s on one H100.", "r²SCAN displacements of hydrogen in our DFT code (292 atoms): 931 s on 16 vCPUs (Intel Xeon)."]}